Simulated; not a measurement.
{"formula": "Mn(SeO3)2", "space_group": "P2_1/c", "property": "electric field gradients and quadrupole couplings", "method": {"name": "r²SCAN+U (U = 1.7 eV on Mn)", "program": "dft", "known_error": "In our tests on 74 crystals, none a known magnet or with a U, 83 quadrupole couplings lay typically 10% from the measured ones, but small ones can be far off, and in four salts with nearly degenerate d orbitals Fe's Mössbauer splittings were mostly 1.6 to 3 times too large."}, "notes": ["The gradients are for atoms at rest. Vzz is the tensor's principal value of largest size. A coupling is the size of eQVzz/h, for the isotope's tabulated quadrupole moment Q (Stone, IAEA, INDC(NDS)-0833, 2021). A site's number counts its element's sites in the structure's order.", "The gradients are those of the magnetic state, whose order, uneven filling of the orbitals or slight distortion can give a site a gradient or an asymmetry that the structure's symmetry forbids. Where it makes a site's atoms differ, the largest is given. An NQR line leaves out the hyperfine field of that order, which would split it.", "The remaining notes are on the crystal's structure and ground state.", "In our tests on oxides, the gap in r²SCAN with a U missed measured ones by 0.5 eV on average, and was about as often too wide as too narrow.", "r²SCAN+U can choose the wrong magnetic order, or give one to a crystal that really has none."], "caution": "Some of these results are doubtful; see the notes after them.", "structure": {"cell": {"a": 5.076, "b": 6.805, "c": 8.816, "beta": 124.25}, "sites": [["Mn", "2a", 0, 0, 0], ["Se", "4e", 0.3132, 0.1735, 0.7993], ["O", "4e", 0.1948, 0.086, 0.2452], ["O", "4e", 0.2863, 0.7175, 0.5857], ["O", "4e", 0.2923, 0.1605, 0.9882]], "relaxed_in": "r²SCAN+U (U = 1.7 eV on Mn)", "starting_structure": "a calculated one from the Materials Project"}, "values": {"sites": {"Mn": {"Vzz_1e21_V_per_m2": 0.63, "asymmetry": 0.87, "Vzz_axis": "at 26° to its shortest bond (to O)", "isotope": "55Mn", "quadrupole_coupling_size_MHz": 5.0, "highest_NQR_line_MHz": 1.35}, "Se": {"Vzz_1e21_V_per_m2": -34.2, "asymmetry": 0.09}, "O1": {"Vzz_1e21_V_per_m2": 13.8, "asymmetry": 0.61, "isotope": "17O", "quadrupole_coupling_size_MHz": 8.52, "highest_NQR_line_MHz": 2.4}, "O2": {"Vzz_1e21_V_per_m2": 13.7, "asymmetry": 0.67, "isotope": "17O", "quadrupole_coupling_size_MHz": 8.48, "highest_NQR_line_MHz": 2.37}, "O3": {"Vzz_1e21_V_per_m2": 13.7, "asymmetry": 0.54, "isotope": "17O", "quadrupole_coupling_size_MHz": 8.47, "highest_NQR_line_MHz": 2.42}}}, "ground_state": {"method": "r²SCAN+U", "program": "dft", "energy_above_hull_meV_per_atom": 0, "magnetic_order": "ferromagnetic"}, "notes_on_the_results": {"notes": ["By Löwdin's projections, Mn's d orbitals hold 4.93 electrons, and dxy + dx²−y² − (dxz + dyz)/2 − dz² is +0.03, with z along the axis of Vzz. These counts move charge from anions to cations, so they compare only between sites with like neighbours, and to about 0.03 electron. A positive imbalance makes Vzz more positive, but uneven p orbitals, which aren't counted, often outweigh it.", "Where the asymmetry is near 1, Vzz's sign and axis say little."]}, "run_times": {"this_property": ["r²SCAN+U single point with electric field gradients (18 atoms, 192 k-points, spin-polarised): 82 s on 16 vCPUs (Intel Xeon).", "r²SCAN+U single point (18 atoms, 192 k-points, spin-polarised): 50 s on 16 vCPUs (AMD EPYC).", "Together these used 35 vCPU-minutes."]}}